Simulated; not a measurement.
{"series": "Rh(chd)* + O* → Rh(cyclo[CH2CHCHCHCHCH])* + OH* (chd is 1,3-cyclohexadiene, C6H8), on the clean faces of conductors", "what_changes": "the face", "about": "These values are gathered from the members' own records, and the series may have further members that aren't given here. A pair of members is compared in the methods that have both. The methods disagree on it if two put it in opposite orders, each by more than any stated margin, and it's otherwise too close to tell if one is within that margin. Signs are counted likewise. A percentage is null where the mean size is within the margin. Agreement between methods doesn't show that they're right.", "quantities": [{"quantity": "the reaction's energy, in eV", "methods_and_checks": ["Plane-wave PAW DFT. rev-vdW-DF2 made the structures and vibrations, from starts that learned potentials proposed, and r²SCAN+rVV10, optB88-vdW and RPBE are single points on those structures. optB88-vdW is close kin to rev-vdW-DF2, so their agreement shows little, and RPBE has no dispersion, so it binds large fragments too weakly. A star marks what is adsorbed. Each fragment is alone in its cell on a clean face, where a film that grows is crowded and rough. Energies are electronic, with no zero-point energy unless they say so. Against 9 binding energies of H, O and small molecules on Ru, Rh and Ir, derived from measurements, the mean absolute error was 0.33 eV (29% of the mean size) in rev-vdW-DF2, 0.49 (43%) in r²SCAN+rVV10, 0.33 (29%) in optB88-vdW and 0.29 (25%) in RPBE. In rev-vdW-DF2, all of them were too strong. RPBE's error is mostly that of NH₃ and two alkanes, which it binds too weakly or not at all. In rev-vdW-DF2, 7 differences between them of over 0.2 eV (0.61 on average) were 25% off, and 100% had the right sign. So rev-vdW-DF2 missed our pass mark (0.2 eV and 25%, with differences under 50% off and 85% right in sign). Trends between faces are barely tested. No measured case had a halogen, a precursor or a large ligand, or was on Mo or a compound. In all 26 whole reactions that were checked against tabulated enthalpies (of metal halides, carbonyls and RuO₄), all four methods put the way from the gaseous precursor to the film too far uphill, by a mean 1.6 to 1.9 eV a molecule (47% to 57% of the mean size). Their spread doesn't show this error, and how it's shared among the steps is unknown."], "members": [{"member": "Rh(100)", "note": "Rh(cyclo[CH2CHCHCHCHCH])* is 0.23 eV higher in rev-vdW-DF2 in the lowest pose found with no bond past the usual limit.", "rev-vdW-DF2": -0.6, "r²SCAN+rVV10": -0.68, "optB88-vdW": -0.56, "RPBE": -0.36}, {"member": "Rh(111)", "rev-vdW-DF2": -0.16, "r²SCAN+rVV10": -0.36, "optB88-vdW": -0.08, "RPBE": 0.6}, {"member": "Rh(211)", "note": "Rh(cyclo[CH2CHCHCHCHCH])* has a ring that lies on the slab, and holds its Rh by only one carbon, so it's well on the way to splitting.", "rev-vdW-DF2": -0.56, "r²SCAN+rVV10": -0.69, "optB88-vdW": -0.49, "RPBE": -0.45}], "agreement": {"margin": 0.05, "all methods but RPBE": {"on_each_member's_sign": {"agree": 3, "disagree": 0}, "on_each_pair's_order": {"agree": 2, "disagree": 0, "too_close_to_tell": 1}}, "all methods": {"on_each_member's_sign": {"agree": 2, "disagree": 1}, "on_each_pair's_order": {"agree": 2, "disagree": 1}}, "r²SCAN+rVV10 against rev-vdW-DF2": {"on_each_member's_sign": {"agree": 3, "disagree": 0}, "on_each_pair's_order": {"agree": 2, "disagree": 0, "too_close_to_tell": 1}, "mean_difference": -0.137, "mean_absolute_difference_as_percent_of_the_mean_size": 31.1, "mean_absolute_difference_in_changes_between_members_as_percent_of_their_mean_size": 27.3}, "optB88-vdW against rev-vdW-DF2": {"on_each_member's_sign": {"agree": 3, "disagree": 0}, "on_each_pair's_order": {"agree": 2, "disagree": 0, "too_close_to_tell": 1}, "mean_difference": 0.0633, "mean_absolute_difference_as_percent_of_the_mean_size": 14.4, "mean_absolute_difference_in_changes_between_members_as_percent_of_their_mean_size": 9.1}, "RPBE against rev-vdW-DF2": {"on_each_member's_sign": {"agree": 2, "disagree": 1}, "on_each_pair's_order": {"agree": 2, "disagree": 0, "too_close_to_tell": 1}, "mean_difference": 0.37, "mean_absolute_difference_as_percent_of_the_mean_size": 84.1, "mean_absolute_difference_in_changes_between_members_as_percent_of_their_mean_size": 147.7}}}, {"quantity": "the barrier, as the rise from the reactants to the highest of them, the top and the products, in eV", "methods_and_checks": ["Plane-wave PAW DFT. rev-vdW-DF2 made the structures and vibrations, from starts that learned potentials proposed, and r²SCAN+rVV10, optB88-vdW and RPBE are single points on those structures. optB88-vdW is close kin to rev-vdW-DF2, so their agreement shows little, and RPBE has no dispersion, so it binds large fragments too weakly. A star marks what is adsorbed. Each fragment is alone in its cell on a clean face, where a film that grows is crowded and rough. Energies are electronic, with no zero-point energy unless they say so. Against 15 barriers of small molecules on Ru, Rh, Ir and NiAl, derived from measurements (three are those of functionals that match molecular beams, one of them RPBE), the mean absolute error was 0.41 eV (46% of the mean size) in rev-vdW-DF2, 0.50 (55%) in r²SCAN+rVV10, 0.35 (39%) in optB88-vdW and 0.16 (18%) in RPBE. On average rev-vdW-DF2 put the 7 from the gas 0.56 eV (77%) too low, the 5 splittings on the surface 0.29 eV (31%) too low and the 3 recombinations 0.28 eV (22%) too high. In rev-vdW-DF2, 29 differences between them of over 0.2 eV (0.87 on average) were 58% off, and 86% had the right sign. So rev-vdW-DF2 missed our pass mark (0.2 eV and 25%, with differences under 50% off and 85% right in sign). RPBE met it. Trends between faces are barely tested. No measured case had a halogen, a precursor or a large ligand, or was on Mo or a silicide. In all 26 whole reactions that were checked against tabulated enthalpies (of metal halides, carbonyls and RuO₄), all four methods put the way from the gaseous precursor to the film too far uphill, by a mean 1.6 to 1.9 eV a molecule (47% to 57% of the mean size). Their spread doesn't show this error, and how it's shared among the steps is unknown."], "members": [{"member": "Rh(100)", "note": "Rh(cyclo[CH2CHCHCHCHCH])* is 0.23 eV higher in rev-vdW-DF2 in the lowest pose found with no bond past the usual limit. ", "rev-vdW-DF2": 0.98, "r²SCAN+rVV10": 1.08, "optB88-vdW": 1.0, "RPBE": 0.97}, {"member": "Rh(111)", "rev-vdW-DF2": 0.99, "r²SCAN+rVV10": 1.04, "optB88-vdW": 1.0, "RPBE": 1.21}, {"member": "Rh(211)", "note": "Rh(cyclo[CH2CHCHCHCHCH])* has a ring that lies on the slab, and holds its Rh by only one carbon, so it's well on the way to splitting.", "rev-vdW-DF2": 1.28, "r²SCAN+rVV10": 1.4, "optB88-vdW": 1.26, "RPBE": 1.08}], "agreement": {"margin": 0.05, "all methods but RPBE": {"on_each_member's_sign": {"agree": 3, "disagree": 0}, "on_each_pair's_order": {"agree": 2, "disagree": 0, "too_close_to_tell": 1}}, "all methods": {"on_each_member's_sign": {"agree": 3, "disagree": 0}, "on_each_pair's_order": {"agree": 1, "disagree": 1, "too_close_to_tell": 1}}, "r²SCAN+rVV10 against rev-vdW-DF2": {"on_each_member's_sign": {"agree": 3, "disagree": 0}, "on_each_pair's_order": {"agree": 2, "disagree": 0, "too_close_to_tell": 1}, "mean_difference": 0.09, "mean_absolute_difference_as_percent_of_the_mean_size": 8.3, "mean_absolute_difference_in_changes_between_members_as_percent_of_their_mean_size": 23.3}, "optB88-vdW against rev-vdW-DF2": {"on_each_member's_sign": {"agree": 3, "disagree": 0}, "on_each_pair's_order": {"agree": 2, "disagree": 0, "too_close_to_tell": 1}, "mean_difference": 0.00333, "mean_absolute_difference_as_percent_of_the_mean_size": 1.5, "mean_absolute_difference_in_changes_between_members_as_percent_of_their_mean_size": 13.3}, "RPBE against rev-vdW-DF2": {"on_each_member's_sign": {"agree": 3, "disagree": 0}, "on_each_pair's_order": {"agree": 1, "disagree": 1, "too_close_to_tell": 1}, "mean_difference": 0.00333, "mean_absolute_difference_as_percent_of_the_mean_size": 13.2, "mean_absolute_difference_in_changes_between_members_as_percent_of_their_mean_size": 140.0}}}]}